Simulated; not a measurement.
{"formula": "NaCaTaS4", "space_group": "P2_1/m", "property": "effective masses", "method": {"name": "r²SCAN+rVV10 without spin–orbit coupling or phonons, as the bare bands' conductivity masses, averaged over each edge's carriers at 300 K", "program": "The DFT code and BoltzTraP2 26.3.1", "known_error": "In our tests against HSE06 with spin–orbit coupling, r²SCAN's mean masses were 8% off for the electrons of 12 semiconductors and 13% off for the holes of nine, which were mostly too light."}, "notes": ["A carrier's mass is the harmonic mean over directions.", "The distance to the next band is the least at one k-point, among the states within 0.1 eV of the edge.", "Coordinates of k are in the reciprocal axes of the conventional cell.", "The remaining notes are on the crystal's structure and ground state.", "The gap in r²SCAN+rVV10 is typically 20 to 30% too narrow, by our tests."], "values": {"electron_mass_mₑ": 1.2, "electron_masses_by_direction_mₑ": {"along b": 0.69, "at 12° from [10−1]": 1.4, "at 21° from [101]": 3.5}, "electron_density_of_states_mass_mₑ": 1.5, "effective_density_of_conduction_states_at_300_K_per_cm3": 4.4e+19, "conduction_bottom_at": "Γ", "distance_to_the_next_conduction_band_eV": 0.29, "hole_mass_mₑ": 1.2, "hole_masses_by_direction_mₑ": {"along b": 0.62, "at 16° from [10−1]": 2.0, "at 7° from [101]": 2.6}, "hole_density_of_states_mass_mₑ": 2.1, "effective_density_of_valence_states_at_300_K_per_cm3": 7.6e+19, "valence_top_at": "near k = (0.41, 0, 0.26)", "distance_to_the_next_valence_band_eV": 0.12}, "structure": {"cell": {"a": 6.685, "b": 6.853, "c": 7.807, "beta": 106.71}, "sites": [["Na", "2e", 0.2469, 0.25, 0.0617], ["Ca", "2e", 0.2141, 0.25, 0.5523], ["Ta", "2e", 0.7601, 0.25, 0.6936], ["S", "2e", 0.5505, 0.25, 0.8737], ["S", "2e", 0.5664, 0.25, 0.4054], ["S", "4f", 0.0102, 0.0049, 0.2563]], "relaxed_in": "r²SCAN+rVV10", "starting_structure": "a calculated one from the Alexandria database"}, "ground_state": {"method": "r²SCAN+rVV10", "program": "dft", "energy_above_hull_meV_per_atom": 47, "magnetic_order": "none"}, "run_times": {"this_property": ["r²SCAN+rVV10 single point with band energies, 5 runs (14 atoms, 24 k-points): from 8 s (bands at 50 k-points) to 23 s (bands at 320 k-points) on 16 vCPUs, summing to 81 s.", "r²SCAN+rVV10 single point with band energies (14 atoms, 24 k-points, bands at 1 k-point): 16 s on 4 vCPUs (Intel Xeon).", "BoltzTraP2, band interpolation and Boltzmann transport (14 atoms, 5 bands, 467 irreducible k-points): 5 s on 4 vCPUs (Intel Xeon).", "Together these used 23 vCPU-minutes."]}}